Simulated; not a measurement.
{"formula": "BaLaCuO2(BO3)", "space_group": "P4bm", "property": "band gap and magnetic moments under pressure", "method": {"name": "r²SCAN, from cells of slightly less and more volume with the shape and atoms relaxed, at 0 K", "program": "dft", "known_error": "In our tests of r²SCAN on nine mostly stiff crystals without moments, the gap's dE/d ln V was on average 1.0 eV from the measured one and its dE/dP 7 meV per GPa, though a soft crystal's error per GPa can be many times that, and those tests say nothing of a magnet's slopes."}, "notes": ["The remaining notes are on the crystal's structure and ground state.", "r²SCAN can choose the wrong magnetic order, or give one to a crystal that really has none."], "caution": "Some of these results are doubtful; see the notes after them.", "values": {"gap_slope_with_pressure_meV_per_GPa": 5.2, "gap_slope_with_log_volume_eV": -0.59, "least_direct_gap_slope_with_log_volume_eV": 0.66, "log_moment_slope_with_log_volume": 0.01, "hydrostatic_bulk_modulus_GPa": 114}, "structure": {"cell": {"a": 5.564, "c": 7.543}, "sites": [["Ba", "2a", 0, 0, 0], ["La", "2a", 0, 0, 0.4951], ["Cu", "2b", 0.5, 0, 0.2656], ["B", "2b", 0.5, 0, 0.7666], ["O", "2b", 0.5, 0, 0.9502], ["O", "4c", 0.1541, 0.6541, 0.6791], ["O", "4c", 0.2519, 0.7519, 0.284]], "relaxed_in": "r²SCAN", "starting_structure": "a measured one from the Crystallography Open Database"}, "ground_state": {"method": "r²SCAN", "program": "dft", "energy_above_hull_meV_per_atom": 0, "band_gap_eV": 0.54, "magnetic_order": "antiferromagnetic"}, "notes_on_the_results": {"notes": ["With 2% less and more volume (steps of 0.02 in ln V), and the shape and atoms relaxed, in the same magnetic order, the pressure changes by +2.41 and −2.15 GPa, which is a bulk modulus of 114 GPa. Each 1% of volume changes a by 0.24% and c by 0.52%.", "The r²SCAN gap changes by +11 meV when squeezed and by −12 meV when stretched, so dE/d ln V is −0.59 eV and dE/dP is 5.2 meV per GPa.", "The least direct gap changes by −15 meV when squeezed and by +12 meV when stretched, so its dE/d ln V is 0.66 eV and its dE/dP is −5.8 meV per GPa.", "The integral of the spin density's size, which is 0.08 μB per atom, changes by −0.05% when squeezed and by 0.00% when stretched, so d ln m/d ln V is 0.01.", "A slope of under 1 eV in the volume is within the method's error, so even its sign is unsure.", "The remaining notes are on the crystal's structure and ground state.", "Without a U, the gap in r²SCAN of a compound with moments on an open d shell can be several times too narrow."]}, "run_times": {"this_property": ["r²SCAN relaxation in a fixed cell, 5 runs (18 atoms, 245 k-points, spin-polarised): from 37 s (2 steps) to 77 s (6 steps) on 16 vCPUs (AMD EPYC), summing to 4.6 min.", "r²SCAN single point with band energies, 3 runs (18 atoms, 245 k-points, spin-polarised): from 26 s (bands at 36 k-points) to 32 s (bands at 43 k-points) on 16 vCPUs (AMD EPYC), summing to 86 s.", "Together these used 97 vCPU-minutes."]}}